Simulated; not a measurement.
{"formula": "Ge19P4Br4", "space_group": "P-43n", "property": "spin–orbit splittings at the band edges", "method": {"name": "r²SCAN with spin–orbit coupling", "program": "dft", "known_error": "In our tests on 11 semiconductors with no atom heavier than tellurium, r²SCAN's split-off energies were typically 5% under the measured ones (in Carrier and Wei, arXiv:cond-mat/0403409), while its gaps are usually too narrow, and its spin splittings have had only one test against measurement (Sakano et al., arXiv:1205.3005)."}, "notes": ["The bands, and so the gap, were made self-consistent with spin–orbit coupling, with no atom moved.", "Coordinates of k are in the reciprocal axes of the conventional cell.", "The remaining notes are on the crystal's structure and ground state.", "The gap in r²SCAN is typically 20 to 30% too narrow, by our tests."], "structure": {"cell": {"a": 10.456}, "sites": [["Ge", "6c", 0.25, 0.5, 0], ["Ge", "8e", 0.1851, 0.1851, 0.1851], ["Ge", "24i", 0.0015, 0.1185, 0.6929], ["P", "8e", 0.3158, 0.3158, 0.3158], ["Br", "2a", 0, 0, 0], ["Br", "6d", 0.25, 0, 0.5]], "relaxed_in": "r²SCAN", "starting_structure": "a calculated one from the Materials Project"}, "values": {"r²SCAN_gap_without_the_coupling_eV": 1.89, "r²SCAN_gap_with_the_coupling_eV": 1.84, "valence_top_at": "near k = (0.25, 0.25, 0)", "conduction_bottom_at": "near k = (0.5, 0.5, 0.15)", "valence_spin_splitting_meV": 53, "conduction_spin_splitting_meV": 0}, "ground_state": {"method": "r²SCAN", "program": "dft", "energy_above_hull_meV_per_atom": 0, "magnetic_order": "none"}, "notes_on_the_results": {"notes": ["Without the coupling, neither edge is a threefold level that lies clear of the other bands, so no split-off energy is given.", "Spins at the valence edge: the band's two branches lie 53 meV apart. The edge is a valley away from the k-points at which time reversal makes them meet, so it has no linear coefficient.", "Spins at the conduction edge: the band's two branches lie within 1 meV of each other. The edge lies 0.088 Å⁻¹ from M, where time reversal makes them meet, and 53 meV lower than the band there. That is more than the splitting, so the edge has been moved by something else, and no linear coefficient describes it."]}, "run_times": {"this_property": ["r²SCAN+SOC single point with band energies (54 atoms, 3×3×3 k-mesh, with a search for the band edges over many further k-points): 20 min on 16 vCPUs (Intel Xeon)."]}}